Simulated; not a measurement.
{"formula": "Sr2Pt4GeSb3", "space_group": "P-4m2", "property": "Mössbauer parameters", "of": {"nucleus": "121Sb"}, "method": {"name": "r²SCAN", "program": "dft", "known_error": "In our tests its isomer shifts missed 16 measured ones by 0.5 mm/s on average, and its quadrupole couplings missed 83 measured ones of various elements, three of them Sb's, by 10% in the median."}, "notes": ["The parameters are for atoms at rest. Velocities are for the γ ray of 37.13 keV. The coupling is eQVzz, for the ground level's tabulated quadrupole moment Q of −543 mb (Stone, IAEA, INDC(NDS)-0833, 2021). A site's number counts its element's sites in the structure's order.", "The isomer shift is against InSb, from the density at the nucleus by a straight line that is fitted to the measured shifts of 16 sites. In our tests that line put InSb itself at +0.47 mm/s, and not at zero. How well it ranks similar crystals hasn't been tested.", "Spin–orbit coupling is left out, which can move the gradients at and beside Pt and Sb. In our tests it moved some heavy elements' by next to nothing, and Bi's in Bi₂Se₃ by over half.", "Where the asymmetry is near 1, the signs and Vzz's axis say little."], "structure": {"cell": {"a": 4.632, "c": 10.468}, "sites": [["Sr", "2g", 0, 0.5, 0.2506], ["Pt", "1a", 0, 0, 0], ["Pt", "1b", 0.5, 0.5, 0], ["Pt", "2g", 0, 0.5, 0.6171], ["Ge", "1c", 0.5, 0.5, 0.5], ["Sb", "1d", 0, 0, 0.5], ["Sb", "2g", 0, 0.5, 0.87]], "relaxed_in": "r²SCAN", "starting_structure": "a calculated one from the Alexandria database"}, "values": {"sites": {"Sb1": {"isomer_shift_mm_per_s": 1.05, "quadrupole_coupling_mm_per_s": 5.32, "Vzz_1e21_V_per_m2": -12.1, "asymmetry": 0, "Vzz_axis": "along c"}, "Sb2": {"isomer_shift_mm_per_s": 1.56, "quadrupole_coupling_mm_per_s": -0.93, "Vzz_1e21_V_per_m2": 2.12, "asymmetry": 0.88, "Vzz_axis": "along c (towards a neighbouring Pt)"}}, "mean_isomer_shift_mm_per_s": 1.39}, "ground_state": {"method": "r²SCAN", "program": "dft", "energy_above_hull_meV_per_atom": 19, "magnetic_order": "none"}, "notes_on_the_results": {"notes": ["By Löwdin's projections, Sb1's valence shell holds 1.53 s and 3.34 p electrons, of which the p orbital along the axis of Vzz holds 1.23 electrons, and the two across it 1.06 each on average; Sb2's valence shell holds 1.53 s and 3.45 p electrons, of which the p orbital along the axis of Vzz holds 1.12 electrons, and the two across it 1.17 each on average. These counts move charge from anions to cations, so they compare only between sites with like neighbours, and to about 0.03 electron. In our tests an imbalance of under 0.2 electron followed the gradient poorly. In a few test crystals an s electron was worth about −19 mm/s of shift, and a p electron +1."]}, "run_times": {"this_property": ["r²SCAN single point with electric field gradients (10 atoms, 1,800 k-points): 31 s on 16 vCPUs (AMD EPYC).", "r²SCAN single point with electric field gradients (10 atoms, 784 k-points): 64 s on 4 vCPUs (AMD EPYC).", "r²SCAN single point (10 atoms, 384 k-points): 47 s on 4 vCPUs (AMD EPYC).", "Together these used 16 vCPU-minutes."]}}